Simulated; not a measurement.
{"formula": "V3CrIn2C2", "space_group": "P3m1", "property": "orbital make-up of the electronic states", "method": {"name": "r²SCAN, with Löwdin's projections of the states", "program": "our DFT code", "known_error": "In our tests on 61 crystals, our DFT code and VASP agreed within 0.05 eV on a centre and 1 point on a share nine times in ten, but another choice of orbitals often changes a share by 10 to 60% of itself, and typically moves a centre by 0.1 eV, or by 0.3 for an early metal's d and 0.7 for a metal's p."}, "notes": ["Our DFT code projects the states on free atoms' orbitals, made orthogonal by Löwdin's method, and our own script averages over energy, so counts and shares are approximate.", "A shell's centre is the mean energy of the middle 80% of its filled states, over all its element's atoms, and its marks are the means around their 10% and 90% points. Its count includes its share of the bonds, so a formally empty shell has one too.", "Energies are from the Fermi level, and states are counted down to −17 eV. A shell may have gaps between its marks, so its centre is a mean and needn't be a level. Weight in a distant band can pull a mark far out, and the centre too.", "Densities of states are of both spins, and are converged to about 5%, except beside narrow peaks and in dips. Those at the Fermi level are averaged over about 0.1 eV, so beside a steep edge they take in its tail.", "The rest of the states lies in shells that aren't named, such as most elements' outer s, or in no orbital, as between the atoms. Most metals' empty p shells aren't projected on, so their neighbours' counts and shares take in part of that weight.", "These states are calculated without spin–orbit coupling, which would split In 5p.", "The remaining notes are on the crystal's structure and ground state.", "r²SCAN puts the magnetic metals Cr, Fe and Co too low in energy beside many of their compounds, so one that has been made can seem unstable, most of all where that element is among its competing phases.", "r²SCAN can give a metal moments that are too large, or that the real one lacks, and can choose the wrong order."], "caution": "The crystal's structure or ground state is in some doubt; see the notes after the results.", "structure": {"cell": {"a": 3.038, "c": 13.421}, "sites": [["V", "1a", 0, 0, 0], ["V", "1a", 0, 0, 0.3467], ["V", "1b", "1/3", "2/3", 0.5007], ["Cr", "1b", "1/3", "2/3", 0.8499], ["In", "1a", 0, 0, 0.6748], ["In", "1b", "1/3", "2/3", 0.1736], ["C", "1c", "2/3", "1/3", 0.424], ["C", "1c", "2/3", "1/3", 0.9203]], "relaxed_in": "r²SCAN", "starting_structure": "a calculated one from the Open Quantum Materials Database"}, "values": {"filled_shells": {"V 3d": {"electrons_per_atom": 3.9, "centre_eV": -2.47, "lower_mark_eV": -6.2, "upper_mark_eV": -0.4}, "Cr 3d": {"electrons_per_atom": 5.0, "centre_eV": -2.52, "lower_mark_eV": -6.1, "upper_mark_eV": -0.6}, "In 5s": {"electrons_per_atom": 1.1, "centre_eV": -6.05, "lower_mark_eV": -9.4, "upper_mark_eV": -2.4}, "In 5p": {"electrons_per_atom": 2.3, "centre_eV": -3.61, "lower_mark_eV": null, "upper_mark_eV": -1.3}, "C 2p": {"electrons_per_atom": 3.3, "centre_eV": -4.56, "lower_mark_eV": -6.0, "upper_mark_eV": -3.2}}, "states_at_the_fermi_level_per_eV_per_atom": 0.39, "mean_states_per_eV_per_atom_in_ranges_from_the_fermi_level": {"−1.5 to 0 eV": 0.53, "−0.3 to 0 eV": 0.44, "0 to 0.3 eV": 0.62, "0 to 1.5 eV": 0.78}, "shares_at_the_fermi_level_percent": {"V 3d": 74, "Cr 3d": 11, "In 5p": 8, "C 2p": 3, "In 5s": 1, "the rest": 3}, "states_at_the_fermi_level_per_eV_per_atom_of_its_element": {"V 3d": 0.78, "Cr 3d": 0.34, "In 5s": 0.013, "In 5p": 0.13, "C 2p": 0.044}}, "ground_state": {"method": "r²SCAN", "program": "our DFT code", "energy_above_hull_meV_per_atom": 65, "magnetic_order": "antiferromagnetic", "kind_of_order_is_decided_in_this_method": false}, "notes_on_the_results": {"notes": ["Part of In 5p lies far down, among the s bands, which pull its lower mark down to −8.1 eV, so that isn't given as a value.", "Within 1.5 eV of the Fermi level the density of states, per eV and atom and averaged over about 0.1 eV, is highest (1.03) at +1.00 eV. It stays above half of that from +0.08 to +1.38 eV. Within 1.5 eV of the Fermi level it is lowest (0.35) at −1.00 eV.", "The remaining notes are on the crystal's structure and ground state.", "The magnetic order is undecided, since the lowest states are too close to rank with confidence."]}, "run_times": {"this_property": ["Our DFT code, r²SCAN single point with density of states (16 atoms, 507 k-points, 1,875-point k-mesh for the density of states, spin-polarised): 99 s on 16 vCPUs (Intel Xeon)."]}}